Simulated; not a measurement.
{"conductor": "WC (WC type)", "space_group": "P-6m2 (187)", "shape": "a free-standing (11-20) film", "atoms_in_the_bare_cut's_repeat": "W3C3", "nominal_thickness_nm_at_r²SCAN's_lattice": 0.44, "series": ["The (11-20) films of WC (WC type)"], "about": "The ballistic conductance counts the channels that are open along the current, with the atoms at rest. It's the most that this perfect periodic structure could pass, with ideal contacts, and isn't a resistivity: a real line conducts far less once it's longer than a mean free path, and roughness can scatter its surface's states most.", "method": "Plane-wave PAW DFT in VASP, in r²SCAN, PBEsol, RPBE and PBEsol+SOC, at 450 eV, with the datasets C and W_sv, about 15 Å of vacuum and no dipole correction. The structure is r²SCAN's, and in PBEsol and RPBE it's scaled evenly to that method's own bulk volume, without being relaxed again. PBEsol+SOC adds spin–orbit coupling to PBEsol's converged potential, without further self-consistency. The self-consistent run, which gives the work function, has a Gaussian smearing of 0.06 eV, and k-points that span 60 Å or more. In its fixed potential we took the bands and their slopes at 252 k-points in r²SCAN. Our own script then continued each level linearly across its cell of that mesh, found the chemical potential at 300 K, and averaged the number of open channels over the electrons' energies. The bulk's values are calculated likewise, along the same direction. The nominal thickness is that of a layer that holds the conductor's atoms at the bulk's mean volume for an atom. The excess energy is at 0 K, over as much of the bulk crystal as its atoms make. 1 fΩ m² is 10⁻¹⁵ Ω m², and one quantum is 77.5 µS.", "structure_found_by": "It's a flat cut through the crystal. It keeps r²SCAN's bulk lattice along its plane, in the shortest repeat. PBEsol relaxed all its atoms, both as cut and from a shaken start with no symmetry. The shaken one ended no lower, to within 4 meV, so r²SCAN then relaxed the other. Longer repeats and other packings weren't searched, so it needn't be the lowest form, and a real film might reconstruct or break up. r²SCAN's relaxation has 0.1 eV of smearing, and k-points that span 40 Å or more. With those it also tried a start with parallel moments and one with mixed signs. The cell is 0.013 eV lower with moments, so it was relaxed again with them. r²SCAN's final run at that structure had a largest moment of 0.00 μB and a conductance along [0001] of 1.21 per fΩ m². It started from the relaxation's moments on the atoms, which needn't restart the relaxation's state. Another start ended 14 meV lower, with a largest moment of 0.22 μB and a conductance along [0001] of 1.07 per fΩ m². We then relaxed it once more, from that other start, with the final run's settings, and with each stage taking the last one's density. It then lay 15 meV below the first of those two states. The results are all at this last structure, where the other methods start from its moments, and take a start from larger ones only if it ends over 3 meV lower. Another magnetic order may be lower still.", "tests": "Our sums gave free electrons' exact conductance within 1% in one, two and three dimensions, but they can miscount at a node or a small gap, usually upwards, unless the mesh there is very fine. Several metals' bulk conductances are within about 1% of those that a second code, our DFT code, gave by another method, and CoSi's and CuAl2's within 3%. A finer mesh moved most tested bulks' by at most about 1%. In seven films, of Cu, Ru, Mo, NiAl, MoP, CoSi and NbAs, a cutoff of 600 eV, 5 Å more vacuum, denser k-points or a finer mesh for the bands moved r²SCAN's conductance by at most 1.1%, its excess energy by 0.4% and its work function by 0.03 eV (0.7%). ", "lab_check": "The conductance hasn't been checked against measurements. The work functions missed our check, on 24 clean faces of ten elements, in films of 1.5 nm or more, against Derry, Kern and Worth's recommended values (as arXiv:1902.07811 quotes them). On average r²SCAN's were 0.28 eV (5.9%) off, PBEsol's 0.20 eV (4.2%) and RPBE's 0.41 eV (8.7%), mostly too low, where our mark was 5%. Their changes between faces were 38 to 43% off, against a mark of 35%, though about 89% had the right sign.", "doubts": ["Some of these results are doubtful; see the notes after them."], "results": {"r²SCAN": {"ballistic_conductance_along": {"[0001]": {"in_quanta_of_2e2_over_h_per_nm_of_width": 6.04, "per_area_of_the_cross_section_per_fOhm_m2": 1.07, "the_bulk's_per_fOhm_m2": 0.221, "over_the_bulk's": 4.84, "quanta_with_the_chemical_potential_shifted_by_eV": {"-0.2": 6.0, "-0.1": 6.07, "+0.1": 6.12, "+0.2": 6.02}, "percent_in_the_up_spin": 55, "conductivity_over_the_bulk's_if_all_states_had_one_lifetime": 4.13}, "[1-100]": {"in_quanta_of_2e2_over_h_per_nm_of_width": 4.02, "per_area_of_the_cross_section_per_fOhm_m2": 0.712, "the_bulk's_per_fOhm_m2": 0.264, "over_the_bulk's": 2.69, "quanta_with_the_chemical_potential_shifted_by_eV": {"-0.2": 3.83, "-0.1": 4.04, "+0.1": 3.81, "+0.2": 3.06}, "percent_in_the_up_spin": 42, "conductivity_over_the_bulk's_if_all_states_had_one_lifetime": 1.93}}, "density_of_states_at_the_chemical_potential_per_eV_and_atom_of_the_conductor": 0.591, "the_bulk's_density_of_states": 0.135, "work_function_eV": 4.75, "excess_energy_eV_per_atom": 1.209, "excess_energy_per_nominal_surface_J_m2": 4.05, "moments_in_the_atoms'_spheres_muB": {"least": -0.03, "most": 0.22, "sum": 0.44}}, "PBEsol": {"lengths_scaled_by": 0.9952, "ballistic_conductance_along": {"[0001]": {"in_quanta_of_2e2_over_h_per_nm_of_width": 7.29, "per_area_of_the_cross_section_per_fOhm_m2": 1.3, "the_bulk's_per_fOhm_m2": 0.245, "over_the_bulk's": 5.29, "quanta_with_the_chemical_potential_shifted_by_eV": {"-0.2": 6.28, "-0.1": 7.14, "+0.1": 5.92, "+0.2": 6.31}, "conductivity_over_the_bulk's_if_all_states_had_one_lifetime": 3.88}, "[1-100]": {"in_quanta_of_2e2_over_h_per_nm_of_width": 3.93, "per_area_of_the_cross_section_per_fOhm_m2": 0.699, "the_bulk's_per_fOhm_m2": 0.303, "over_the_bulk's": 2.31, "quanta_with_the_chemical_potential_shifted_by_eV": {"-0.2": 4.7, "-0.1": 4.22, "+0.1": 2.64, "+0.2": 2.64}, "conductivity_over_the_bulk's_if_all_states_had_one_lifetime": 1.44}}, "density_of_states_at_the_chemical_potential_per_eV_and_atom_of_the_conductor": 0.867, "the_bulk's_density_of_states": 0.15, "work_function_eV": 4.63, "excess_energy_eV_per_atom": 1.247, "excess_energy_per_nominal_surface_J_m2": 4.22, "moments_in_the_atoms'_spheres_muB": "none"}, "RPBE": {"lengths_scaled_by": 1.0065, "ballistic_conductance_along": {"[0001]": {"in_quanta_of_2e2_over_h_per_nm_of_width": 6.72, "per_area_of_the_cross_section_per_fOhm_m2": 1.18, "the_bulk's_per_fOhm_m2": 0.229, "over_the_bulk's": 5.17, "quanta_with_the_chemical_potential_shifted_by_eV": {"-0.2": 5.86, "-0.1": 6.45, "+0.1": 6.25, "+0.2": 6.38}, "percent_in_the_up_spin": 46, "conductivity_over_the_bulk's_if_all_states_had_one_lifetime": 4.11}, "[1-100]": {"in_quanta_of_2e2_over_h_per_nm_of_width": 3.63, "per_area_of_the_cross_section_per_fOhm_m2": 0.639, "the_bulk's_per_fOhm_m2": 0.275, "over_the_bulk's": 2.33, "quanta_with_the_chemical_potential_shifted_by_eV": {"-0.2": 4.44, "-0.1": 4.16, "+0.1": 3.09, "+0.2": 2.84}, "percent_in_the_up_spin": 43, "conductivity_over_the_bulk's_if_all_states_had_one_lifetime": 1.63}}, "density_of_states_at_the_chemical_potential_per_eV_and_atom_of_the_conductor": 0.777, "the_bulk's_density_of_states": 0.151, "work_function_eV": 4.43, "excess_energy_eV_per_atom": 1.076, "excess_energy_per_nominal_surface_J_m2": 3.56, "moments_in_the_atoms'_spheres_muB": {"least": -0.01, "most": 0.08, "sum": 0.16}}, "PBEsol+SOC": {"lengths_scaled_by": 0.9952, "ballistic_conductance_along": {"[0001]": {"in_quanta_of_2e2_over_h_per_nm_of_width": 6.61, "per_area_of_the_cross_section_per_fOhm_m2": 1.18, "the_bulk's_per_fOhm_m2": 0.239, "over_the_bulk's": 4.92, "quanta_with_the_chemical_potential_shifted_by_eV": {"-0.2": 5.78, "-0.1": 6.16, "+0.1": 5.95, "+0.2": 6.07}, "conductivity_over_the_bulk's_if_all_states_had_one_lifetime": 3.97}, "[1-100]": {"in_quanta_of_2e2_over_h_per_nm_of_width": 2.42, "per_area_of_the_cross_section_per_fOhm_m2": 0.43, "the_bulk's_per_fOhm_m2": 0.298, "over_the_bulk's": 1.44, "quanta_with_the_chemical_potential_shifted_by_eV": {"-0.2": 2.4, "-0.1": 2.22, "+0.1": 2.3, "+0.2": 2.48}, "conductivity_over_the_bulk's_if_all_states_had_one_lifetime": 0.686}}, "density_of_states_at_the_chemical_potential_per_eV_and_atom_of_the_conductor": 0.707, "the_bulk's_density_of_states": 0.156}}, "agreement_on_the_conductance_per_area": {"[0001]": {"range_across_methods_as_percent_of_their_mean": 19, "it_is": "above the bulk's in every method"}, "[1-100]": {"range_across_methods_as_percent_of_their_mean": 45, "it_is": "above the bulk's in every method"}}, "inside_the_film": {"about": "In r²SCAN. The shares of the conductance along [0001] weigh each state by its projections on the atoms' spheres, which favour d orbitals.", "layers": 3, "spacings_of_the_top_layers_in_the_bulk_and_here_A": [[1.458, 1.335], [1.458, 1.335]], "percent_of_the_conductance_by_layer_from_the_top": [["WC", 37.6], ["WC", 24.8], ["WC", 37.6]]}, "structure_in_r²SCAN": {"repeat_A": [[2.8405, 0.0, 0.0], [0.0, 5.0513, 0.0]], "currents'_directions": {"[0001]": [1.0, 0.0, 0.0], "[1-100]": [0.0, 1.0, 0.0]}, "atoms_A": [["C", 1.42, 1.578, 7.635], ["W", 0.0, 0.115, 7.594], ["C", 1.42, 4.183, 8.95], ["W", 0.0, 2.534, 8.95], ["C", 1.42, 1.578, 10.265], ["W", 0.0, 0.115, 10.306]], "their_moments_muB": [-0.03, 0.22, 0.0, 0.06, -0.03, 0.22]}, "notes_on_the_results": {"doubts": ["It has moments in r²SCAN, unlike the bulk in these runs. r²SCAN tends to overestimate a metal's moments, so they may be too large or spurious.", "The methods differ by over half on the largest moment, which is part of their spread.", "In r²SCAN two starts ended in different states of the spins, and this is the lowest that we found."]}, "run_times": ["r²SCAN relaxation of a bulk crystal, in VASP, 2 runs (2 atoms): 16 to 41 s each on 16 vCPUs (AMD EPYC, Intel Xeon).", "r²SCAN bands of a bulk crystal, in VASP (2 atoms): 1,062 s on 16 vCPUs (AMD EPYC).", "PBEsol relaxation of a bulk crystal, in VASP, 2 runs (2 atoms): 11 to 50 s each on 16 vCPUs (AMD EPYC, Intel Xeon).", "PBEsol bands of a bulk crystal, in VASP (2 atoms): 257 s on 16 vCPUs (AMD EPYC).", "RPBE relaxation of a bulk crystal, in VASP, 2 runs (2 atoms): 10 to 38 s each on 16 vCPUs (AMD EPYC, Intel Xeon).", "RPBE bands of a bulk crystal, in VASP (2 atoms): 310 s on 16 vCPUs (AMD EPYC).", "PBEsol bands with spin–orbit coupling of a bulk crystal, in VASP (2 atoms): 1,563 s on 16 vCPUs (AMD EPYC).", "PBEsol relaxation of a film, in VASP, 2 runs (6 atoms): 68 to 146 s each on 16 vCPUs (AMD EPYC, Intel Xeon).", "r²SCAN relaxation of a film, in VASP, 2 runs (6 atoms): 182 to 353 s each on 16 vCPUs (AMD EPYC, Intel Xeon).", "r²SCAN single point of a film, in VASP, 3 runs (6 atoms): 290 to 463 s each on 16 vCPUs (AMD EPYC, Intel Xeon).", "r²SCAN bands of a film, in VASP, 2 runs (6 atoms): 1,516 to 3,354 s each on 16 vCPUs (AMD EPYC).", "r²SCAN single point of a bulk crystal, in VASP (2 atoms): 112 s on 16 vCPUs (Intel Xeon).", "PBEsol bands of a film, in VASP, 2 runs (6 atoms): 420 to 832 s each on 16 vCPUs (AMD EPYC).", "PBEsol single point of a film, in VASP, 2 runs (6 atoms): 153 to 160 s each on 16 vCPUs (AMD EPYC, Intel Xeon).", "PBEsol single point of a bulk crystal, in VASP (2 atoms): 64 s on 16 vCPUs (Intel Xeon).", "RPBE bands of a film, in VASP, 2 runs (6 atoms): 530 to 636 s each on 16 vCPUs (AMD EPYC).", "RPBE single point of a film, in VASP, 2 runs (6 atoms): 136 to 181 s each on 16 vCPUs (AMD EPYC, Intel Xeon).", "RPBE single point of a bulk crystal, in VASP (2 atoms): 48 s on 16 vCPUs (AMD EPYC).", "PBEsol bands with spin–orbit coupling of a film, in VASP, 2 runs (6 atoms): 732 to 1,010 s each on 16 vCPUs (AMD EPYC).", "r²SCAN relaxation and then bands of a film, in VASP (6 atoms): 1,696 s on 16 vCPUs (Intel Xeon)."]}